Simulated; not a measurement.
{"material": "amorphous Hf₆₉Al₂₆Y₅ oxide", "family": "amorphous high-κ oxides", "design": {"base": "Hf", "second": "Y", "second_percent": 5, "third": "Al", "third_percent": 26, "fourth": null, "fourth_percent": 0, "nitrogen": 0}, "nominal_atomic_percent": {"Al": 9.14, "Hf": 24.25, "O": 64.85, "Y": 1.76}, "method": "One cell of this glass, which learned potentials quenched from the melt and DFT then relaxed. One cell's values scatter about the glass's. Springs kept the hot anions from pairing. So fast a quench leaves more disorder than a real glass has, and the composition may really crystallise or unmix. VASP then calculated the cells in r²SCAN+rVV10 at one k-point, without spin. A cell counts as relaxed if no force is over 0.15 eV/Å. A learned potential proposes how the ions follow a strain or a field, and directions in which it slides are pinned. That can leave one cell's modulus a fifth too high. The moduli are Voigt's averages, an upper bound. Neighbours are counted within 1.32 times the cation's usual distance to its three nearest anions, and their means are over the cations. The mean bond length averages each kind of bond's median. The formation energy is from the elements' crystals and molecules, whose runs had their own cutoff and k-meshes, with no correction. The electrons' responses are plain r²SCAN's. The spectrum is of independent electrons on a finer mesh, with the empty bands raised by HSE06's shift. Tauc's line is fitted where α is 30,000 to 200,000 per cm, and no gap is given where it ends well below the cells' lowest transitions. The index is at 633 nm, from ε∞ in a finite field, with that spectrum's dispersion.", "check_against_measurements": {"summary": "Against measurements on dense films and bulk glasses of oxides and oxynitrides, this method's mean error, and its root-mean-square error in a change, were: density 1% low and 5% (45 cases); Young's modulus 18% low and 21% (29 cases); index 1% high and 3% (34 cases); dielectric constant κ 3% low and 37% (76 cases); Tauc gap 13% low and 23% (31 cases, and 1 with no value). Over amorphous materials of all sorts, they were 1% high and 2% for 50 bond lengths, and 1% high and 13% for 53 coordination numbers. No formation energy or thermal conductivity was compared.", "properties": {"density": {"bar": "met", "least_change_taken_as_resolved": "12%"}, "Young's modulus": {"bar": "missed, with an error in a change of 21% (23% among films), against a bar of 11% and 64% for predicting no change", "least_change_taken_as_resolved": "26%"}, "refractive index": {"bar": "missed, with an error in a change of 4.1% among films, against a bar of 3.5% and 19% for predicting no change", "least_change_taken_as_resolved": "7%"}, "dielectric constant κ": {"bar": "missed, with an error in a change of 37% (45% among films), against a bar of 15% and 90% for predicting no change", "least_change_taken_as_resolved": "57%"}, "Tauc gap": {"bar": "missed, with an error in a change of 23%, against a bar of 9% and 39% for predicting no change", "least_change_taken_as_resolved": "26%"}, "mean bond length": {"bar": "missed, with an error in a change of 2.7% among films, against a bar of 2% and 22% for predicting no change", "least_change_taken_as_resolved": "4%"}, "mean coordination number": {"bar": "missed, with an error in a change of 13% (15% among films), against a bar of 10% and 69% for predicting no change", "least_change_taken_as_resolved": "17%"}}}, "atoms_in_the_cell": {"Al": 9, "Hf": 24, "O": 63, "Y": 1}, "density_g_per_cm3": 7.792, "youngs_modulus_gpa": 125.977, "mean_coordination": 5.765, "mean_bond_length_angstrom": 2.038, "formation_energy_ev_per_atom": -3.606, "bulk_modulus_gpa": 116.049, "shear_modulus_gpa": 47.752, "failures": [], "structure_from_the_learned_potential": {"cubic_cell_side_angstrom": 10.652, "positions_angstrom": {"Al": [[5.279, 4.582, 7.925], [7.731, 4.025, 10.095], [0.464, 0.895, 2.595], [2.67, 1.852, 5.92], [8.789, 9.791, 2.358], [9.659, 9.441, 8.217], [2.805, 9.299, 1.636], [3.737, 7.123, 7.171], [4.029, 10.236, 5.985]], "Hf": [[3.727, 2.297, 9.043], [2.942, 7.689, 4.245], [5.5, 10.244, 2.967], [2.034, 6.926, 10.252], [7.244, 6.902, 8.221], [8.717, 4.983, 5.435], [8.923, 7.559, 0.362], [0.692, 4.029, 3.855], [5.83, 2.651, 2.314], [6.076, 2.234, 6.111], [8.376, 1.046, 0.202], [2.805, 1.784, 1.259], [9.106, 2.058, 7.805], [5.515, 7.869, 0.675], [0.409, 6.913, 2.668], [6.583, 6.606, 3.386], [0.307, 4.184, 10.511], [0.457, 9.888, 5.662], [2.49, 9.799, 8.84], [3.826, 4.732, 4.664], [8.73, 1.432, 4.709], [7.35, 9.242, 5.749], [8.709, 4.501, 2.112], [4.222, 4.905, 0.576]], "O": [[0.999, 8.237, 4.604], [8.093, 6.437, 1.937], [7.755, 2.387, 9.367], [9.316, 2.914, 0.661], [3.945, 10.597, 7.753], [3.581, 8.479, 6.033], [4.468, 2.817, 0.428], [10.128, 1.24, 6.259], [6.778, 0.993, 1.481], [4.34, 1.435, 5.607], [7.877, 10.334, 3.79], [9.315, 9.268, 6.455], [5.403, 2.614, 8.003], [9.188, 7.984, 9.025], [5.549, 9.922, 5.014], [1.797, 2.834, 10.481], [6.928, 3.878, 1.088], [3.655, 9.36, 3.397], [0.11, 4.786, 1.909], [7.499, 7.418, 4.924], [8.222, 9.513, 0.666], [4.51, 9.556, 1.077], [2.099, 8.948, 10.619], [9.429, 3.028, 3.632], [4.347, 4.017, 2.802], [6.38, 8.475, 2.49], [9.192, 0.323, 9.001], [6.68, 2.098, 4.081], [2.39, 2.44, 7.55], [9.668, 0.577, 1.707], [9.868, 5.711, 3.893], [10.425, 0.248, 4.051], [4.347, 1.258, 2.575], [0.752, 9.786, 7.833], [2.905, 5.813, 6.307], [2.71, 7.793, 8.435], [2.24, 0.182, 5.616], [6.758, 8.671, 7.49], [3.078, 0.701, 10.133], [7.492, 0.746, 6.347], [6.708, 4.888, 8.95], [8.092, 3.143, 6.232], [10.59, 4.243, 5.778], [10.358, 3.31, 8.618], [2.344, 5.228, 0.76], [0.222, 7.028, 0.608], [2.26, 7.695, 2.212], [1.992, 5.669, 3.8], [8.982, 5.252, 10.526], [5.358, 6.176, 1.713], [8.525, 5.973, 7.055], [4.663, 6.53, 4.26], [2.312, 3.314, 5.03], [1.334, 2.427, 2.641], [3.882, 4.4, 9.074], [5.223, 4.164, 6.041], [4.099, 6.832, 10.368], [1.019, 5.564, 9.138], [7.344, 4.756, 3.791], [6.996, 7.364, 10.174], [9.763, 8.377, 2.442], [1.822, 0.083, 1.88], [5.281, 6.4, 7.593]], "Y": [[1.386, 4.431, 7.348]]}}, "structure_relaxed_by_dft": {"cubic_cell_side_angstrom": 10.622, "positions_angstrom": {"Al": [[5.293, 4.555, 7.894], [7.756, 3.975, 10.066], [0.425, 0.863, 2.552], [2.637, 1.845, 5.912], [8.693, 9.739, 2.32], [9.655, 9.403, 8.185], [2.825, 9.281, 1.637], [3.752, 7.094, 7.156], [4.006, 10.202, 5.976]], "Hf": [[3.687, 2.332, 9.05], [2.937, 7.67, 4.226], [5.498, 10.271, 2.996], [2.086, 6.919, 10.237], [7.269, 6.844, 8.199], [8.663, 4.986, 5.41], [8.927, 7.499, 0.354], [0.669, 4.011, 3.829], [5.807, 2.677, 2.32], [6.044, 2.189, 6.116], [8.298, 1.003, 0.166], [2.78, 1.796, 1.271], [9.073, 2.048, 7.777], [5.585, 7.91, 0.686], [0.418, 6.898, 2.669], [6.552, 6.601, 3.399], [0.324, 4.225, 10.477], [0.443, 9.857, 5.63], [2.495, 9.782, 8.823], [3.802, 4.708, 4.665], [8.691, 1.434, 4.688], [7.323, 9.198, 5.768], [8.663, 4.498, 2.1], [4.28, 4.932, 0.582]], "O": [[0.973, 8.207, 4.554], [8.067, 6.442, 1.953], [7.701, 2.339, 9.312], [9.2, 2.935, 0.615], [3.961, 10.552, 7.743], [3.576, 8.443, 6.011], [4.445, 2.824, 0.447], [10.111, 1.233, 6.235], [6.735, 1.004, 1.494], [4.302, 1.432, 5.586], [7.848, 10.296, 3.788], [9.288, 9.234, 6.431], [5.368, 2.611, 7.987], [9.188, 7.952, 8.998], [5.539, 9.908, 5.039], [1.806, 2.862, 10.425], [6.857, 3.916, 1.058], [3.659, 9.348, 3.395], [0.103, 4.758, 1.904], [7.483, 7.325, 4.995], [8.072, 9.453, 0.64], [4.522, 9.567, 1.077], [2.098, 8.933, 10.603], [9.367, 3.021, 3.597], [4.333, 4.038, 2.797], [6.39, 8.488, 2.542], [9.178, 0.304, 8.968], [6.628, 2.03, 4.074], [2.371, 2.467, 7.528], [9.608, 0.542, 1.649], [9.82, 5.691, 3.865], [10.372, 0.25, 4.024], [4.315, 1.291, 2.587], [0.764, 9.743, 7.799], [2.9, 5.787, 6.3], [2.74, 7.778, 8.418], [2.224, 0.167, 5.617], [6.75, 8.642, 7.511], [3.046, 0.716, 10.114], [7.488, 0.729, 6.353], [6.757, 4.834, 8.875], [8.055, 3.121, 6.194], [10.522, 4.208, 5.735], [10.301, 3.329, 8.605], [2.387, 5.223, 0.763], [0.256, 6.946, 0.604], [2.277, 7.671, 2.198], [1.972, 5.656, 3.8], [8.962, 5.264, 10.498], [5.362, 6.225, 1.735], [8.604, 5.924, 7.074], [4.641, 6.504, 4.261], [2.286, 3.293, 4.995], [1.276, 2.41, 2.607], [3.912, 4.426, 9.068], [5.229, 4.142, 6.009], [4.152, 6.87, 10.357], [1.055, 5.564, 9.11], [7.282, 4.72, 3.755], [7.01, 7.25, 10.144], [9.736, 8.367, 2.346], [1.819, 0.077, 1.883], [5.304, 6.368, 7.548]], "Y": [[1.33, 4.442, 7.31]]}}, "run_times": ["melt and quench on the learned potential PET-MAD-S 1.6 (with VASP's single points, to correct its pressure), 6 runs (97 to 102 atoms): 5,401 to 6,497 s each on 4 vCPUs (AMD EPYC).", "r²SCAN+rVV10 relaxation in VASP, 6 runs (97 to 102 atoms): 341 to 660 s each on 16 vCPUs (AMD EPYC, Intel Xeon).", "r²SCAN response to a field in VASP, 4 runs (97 to 102 atoms): 774 to 1,700 s each on 16 vCPUs (AMD EPYC, Intel Xeon).", "r²SCAN+rVV10 force constants in VASP, 4 runs (97 to 102 atoms): 429 to 878 s each on 16 vCPUs (AMD EPYC).", "r²SCAN+rVV10 elastic constants in VASP, 6 runs (97 to 102 atoms): 644 to 1,321 s each on 16 vCPUs (AMD EPYC, Intel Xeon).", "HSE06 levels in VASP, 4 runs (97 to 102 atoms): 141 to 222 s each on 16 vCPUs (AMD EPYC, Intel Xeon).", "r²SCAN optical spectrum in VASP, 4 runs (97 to 102 atoms): 385 to 1,108 s each on 16 vCPUs (AMD EPYC, Intel Xeon)."]}